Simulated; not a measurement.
{"formula": "CsOsHCl6", "space_group": "P-1", "property": "relaxed structure and formation energy", "method": {"name": "r²SCAN+rVV10", "program": "dft"}, "notes": ["The values with spin–orbit coupling rest on a further run, with no atom moved and the spins started along c. All the others leave it out.", "The hull is built from a list of measured and predicted phases of these elements, in the same method. Most of those were relaxed by a learned potential and then loosely by DFT, which in a few left the potential's cell as it was.", "In our tests the cohesive energies of 22 transition metals missed by 0.4 eV per atom on average, and a compound carries its elements' errors in proportion.", "A label such as Cl1 counts that element's sites, in the structure's order.", "The formation energy is relative to bcc Cs, hcp Os, H₂ molecules and Cl₂ molecules.", "Our list of phases has no other structure of this formula, so none was compared.", "Its gap is called direct or indirect in the zone of the magnetic cell, which is twice as large as the crystal's primitive cell and folds its bands.", "Without a U, the gap in r²SCAN+rVV10 of a compound with moments on an open d shell can be several times too narrow.", "The magnetic orders were compared without spin–orbit coupling, which is strong on Os, and can change which is lowest.", "r²SCAN+rVV10 can choose the wrong magnetic order, or give one to a crystal that really has none."], "caution": "Some of these results are doubtful; see the notes after them.", "structure": {"cell": {"a": 6.037, "b": 6.115, "c": 6.298, "alpha": 79, "beta": 78.17, "gamma": 94.22}, "sites": [["Cs", "1a", 0, 0, 0], ["Os", "1h", 0.5, 0.5, 0.5], ["H", "1g", 0, 0.5, 0.5], ["Cl", "2i", 0.1637, 0.3247, 0.4375], ["Cl", "2i", 0.2929, 0.5631, 0.8307], ["Cl", "2i", 0.4277, 0.8418, 0.306]], "relaxed_in": "r²SCAN+rVV10", "before_relaxation": {"source": "a calculated one from the Alexandria database", "space_group": "P-1", "cell": {"a": 6.222, "b": 6.557, "c": 6.946, "alpha": 73.95, "beta": 74, "gamma": 87.55}, "sites": [["Cs", "1a", 0, 0, 0], ["Os", "1h", 0.5, 0.5, 0.5], ["H", "1g", 0, 0.5, 0.5], ["Cl", "2i", 0.192, 0.3466, 0.4429], ["Cl", "2i", 0.2692, 0.5471, 0.8105], ["Cl", "2i", 0.4163, 0.8368, 0.316]]}}, "values": {"formation_energy_eV_per_atom": -1.071, "energy_above_hull_meV_per_atom": 38, "cohesive_energy_eV_per_atom": 3.25, "band_gap_eV": 0.53, "gap_is_direct": false, "least_direct_gap_eV": 0.59, "density_g_per_cm3": 4.02, "volume_Å3_per_atom": 24.65, "magnetic_order": "antiferromagnetic", "kind_of_order_is_decided_in_this_method": true, "net_moment_μB_per_formula_unit": 0.0, "formation_energy_with_spin_orbit_eV_per_atom": -1.078, "band_gap_with_spin_orbit_eV": 0.5, "dimensions_of_bonding": 3, "is_polar": false, "nearest_neighbours_Å": {"H–Cl": 1.56, "Os–Cl": 2.32, "Cs–Cl": 3.52}, "neighbours": {"Cs": "12 Cl at 3.52 to 3.93 Å [CsCl₁₂ cuboctahedron]", "Os": "6 Cl (2 at 2.32, 2 at 2.33 and 2 at 2.37 Å) [OsCl₆ octahedron]", "H": "2 Cl at 1.56 Å (180° apart)", "Cl1": "1 H at 1.56 Å, 1 Os at 2.37 Å and 2 Cs at 3.61 and 3.93 Å", "Cl2": "1 Os at 2.32 Å and 2 Cs at 3.52 and 3.61 Å", "Cl3": "1 Os at 2.33 Å and 2 Cs at 3.56 and 3.61 Å"}, "lowest_mixture_of_other_formulas": [{"formula": "CsOsCl6", "space_group": "C2/c", "share_of_atoms": 0.593, "formation_energy_eV_per_atom": -1.198, "structure_is_from": "OQMD"}, {"formula": "HCl", "space_group": "Cmc2_1", "share_of_atoms": 0.222, "formation_energy_eV_per_atom": -0.632, "structure_is_from": "the Materials Project"}, {"formula": "Cs2OsCl6", "space_group": "I4/mmm", "share_of_atoms": 0.167, "formation_energy_eV_per_atom": -1.555, "structure_is_by_analogy": true}, {"formula": "Os", "share_of_atoms": 0.018}], "energy_above_that_mixture_meV_per_atom": 38}, "notes_on_the_results": {"notes": ["DFT reaches this structure both by itself and after a learned potential has taken the relaxation's first steps. No distortion of lower symmetry was looked for, except any that an order of spins or orbitals brings, so the crystal may be unstable against one.", "By the formula's charges, its Os has four 5d electrons, and in an octahedron spin–orbit coupling usually leaves such an ion with no moment (J = 0). So the real crystal may well have no moments on Os, and no order of them. In our tests K₂OsBr₆ and Ba₂YIrO₆ kept their moments even with the coupling, though both are really non-magnetic (Warzanowski et al., doi:10.1103/PhysRevB.108.125120, 2023; and Hammerath et al., arXiv:1707.06027, 2017)."], "on_the_method": {"known_error": "On compounds with a large volume per atom in our tests, it missed measured formation enthalpies by 0.06 eV per atom and volumes by 1.7% on average. Its competing phases and elements may have used any of our builds. Put on one zero, their energies agreed within 0.13 meV per atom in nine of ten, but about one magnetic run in fifty ended in another state."}}, "run_times": {"relaxation_and_ground_state": ["The learned potential PET-MAD, first guess at the structure, which DFT may not use (9 atoms): 15 s on 4 vCPUs (AMD EPYC).", "r²SCAN+rVV10 single point, 3 runs (9 atoms): from 10 s (60 k-points, light settings) to 25 s (48 k-points, spin-polarised) on 4 vCPUs (Intel Xeon), summing to 57 s.", "r²SCAN+rVV10 single point, 23 runs (spin-polarised): from 6 s (9 atoms, 60 k-points, light settings) to 25 s (18 atoms, 105 k-points) on 16 vCPUs (Intel Xeon), summing to 4.8 min.", "r²SCAN+rVV10 relaxation, 3 runs (9 atoms, spin-polarised): from 10 s (48 k-points, 2 steps) to 31 s (96 k-points, 6 steps) on 16 vCPUs (Intel Xeon), summing to 65 s.", "r²SCAN+rVV10 single point with band energies, 4 runs (18 atoms, spin-polarised): from 16 s (36 k-points, bands at 14 k-points) to 76 s (105 k-points, bands at 198 k-points) on 16 vCPUs (Intel Xeon), summing to 2.6 min.", "r²SCAN+rVV10+SOC single point with band energies (18 atoms, 36 k-points, bands at 14 k-points): 96 s on 16 vCPUs (Intel Xeon).", "Together these used 2.8 vCPU-hours."]}}